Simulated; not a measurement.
{"formula": "Cs4H2ClF", "space_group": "Imma", "property": "orbital make-up of the electronic states", "method": {"name": "r²SCAN+rVV10, with Löwdin's projections of the states", "program": "our DFT code", "known_error": "In our tests on 61 crystals, our DFT code and VASP agreed within 0.05 eV on a centre and 1 point on a share nine times in ten, but another choice of orbitals often changes a share by 10 to 60% of itself, and typically moves a centre by 0.1 eV, or by 0.3 for an early metal's d and 0.7 for a metal's p."}, "notes": ["Our DFT code projects the states on free atoms' orbitals, made orthogonal by Löwdin's method, and our own script averages over energy, so counts and shares are approximate.", "A shell's centre is the mean energy of the middle 80% of its filled states, over all its element's atoms, and its marks are the means around their 10% and 90% points. Its count includes its share of the bonds, so a formally empty shell has one too.", "What a shell has below the lowest energy that is counted, as in the 2s bands of N, O and F, is left out, so its count can be short.", "Energies are from the valence-band top, and states are counted down to −12 eV, or −17 for Cs 5p. A shell may have gaps between its marks, so its centre is a mean and needn't be a level. Weight in a distant band can pull a mark far out, and the centre too.", "The shares of the highest filled and the lowest empty state are means over any states that are degenerate with them. Those within 0.3 eV can differ, since a flatter band nearby can outweigh that state.", "The empty d shell of Cs isn't projected on, so the other atoms' shares take in part of that weight.", "These states are calculated without spin–orbit coupling, which would split Cs 5p.", "The remaining notes are on the crystal's structure and ground state.", "The gap in r²SCAN+rVV10 is typically 20 to 30% too narrow, by our tests."], "caution": "Some of these results are doubtful; see the notes after them.", "structure": {"cell": {"a": 9.004, "b": 9.05, "c": 12.803}, "sites": [["Cs", "8h", 0, 0.0222, 0.2612], ["Cs", "8i", 0.2374, 0.25, 0.49], ["H", "4a", 0, 0, 0], ["H", "4c", 0.25, 0.25, 0.25], ["Cl", "4d", 0.25, 0.25, 0.75], ["F", "4b", 0, 0, 0.5]], "relaxed_in": "r²SCAN+rVV10", "starting_structure": "a calculated one from the Alexandria database"}, "values": {"filled_shells": {"Cs 5p": {"electrons_per_atom": 6.0, "centre_eV": -8.1, "lower_mark_eV": -8.5, "upper_mark_eV": -7.8}, "H 1s": {"electrons_per_atom": 1.6, "centre_eV": -0.24, "lower_mark_eV": -0.8, "upper_mark_eV": 0.0}, "Cl 3p": {"electrons_per_atom": 5.8, "centre_eV": -2.75, "lower_mark_eV": -3.2, "upper_mark_eV": -2.7}, "F 2p": {"electrons_per_atom": 5.8, "centre_eV": -2.92, "lower_mark_eV": -3.0, "upper_mark_eV": -2.9}}, "shares_within_0.3_eV_of_the_valence_band_top_percent": {"H 1s": 81, "F 2p": 1, "the rest": 18}, "shares_within_0.3_eV_of_the_conduction_band_bottom_percent": {"H 1s": 1, "Cl 3p": 1, "the rest": 98}, "shares_of_the_highest_filled_state_percent": {"H 1s": 87, "F 2p": 1, "the rest": 12}, "shares_of_the_lowest_empty_state_percent": {"H 1s": 1, "the rest": 99}}, "ground_state": {"method": "r²SCAN+rVV10", "program": "our DFT code", "energy_above_hull_meV_per_atom": 43, "magnetic_order": "none"}, "notes_on_the_results": {"notes": ["The highest energy at which Cs 5p holds most of the states is −7.75 eV, and the next band begins 4.70 eV above that.", "The rest of the states lies in shells that aren't named, such as most elements' outer s, or in no orbital, as between the atoms. At the conduction-band bottom it is so large that the named shells are a poor description. Most metals' empty p shells aren't projected on, so their neighbours' counts and shares take in part of that weight."]}, "run_times": {"this_property": ["Our DFT code, r²SCAN+rVV10 single point with density of states (16 atoms, 4×4×4 k-mesh, 9×9×9 k-mesh for the density of states): 27 s on 16 vCPUs (AMD EPYC)."]}}